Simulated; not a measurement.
{"formula": "Ti6MnTe2", "space_group": "P-62m", "property": "magnetic moments under pressure", "method": {"name": "r²SCAN, from cells of slightly less and more volume with the shape and atoms relaxed, at 0 K", "program": "dft", "known_error": "In our tests of r²SCAN on three strongly magnetic metals, the net moment's fall with pressure was within 12% of the measured one in two of them, but three times too small in YFe₂, and in 29 crystals whose d ln m/d ln V was 1 or more, another meta-GGA found no magnetic order in half, and typically differed by a factor of two in the rest."}, "notes": ["The values leave out spin–orbit coupling.", "The remaining notes are on the crystal's structure and ground state.", "r²SCAN can give a metal moments that are too large, or that the real one lacks, and can choose the wrong order."], "structure": {"cell": {"a": 7.212, "c": 3.526}, "sites": [["Ti", "3f", 0.4001, 0, 0], ["Ti", "3g", 0.7618, 0, 0.5], ["Mn", "1a", 0, 0, 0], ["Te", "2d", "1/3", "2/3", 0.5]], "relaxed_in": "r²SCAN", "starting_structure": "a calculated one from the Open Quantum Materials Database"}, "values": {"log_moment_slope_with_log_volume": 3.03, "hydrostatic_bulk_modulus_GPa": 113}, "ground_state": {"method": "r²SCAN", "program": "dft", "energy_above_hull_meV_per_atom": 40, "magnetic_order": "ferromagnetic"}, "notes_on_the_results": {"notes": ["With 2% less and more volume (steps of 0.02 in ln V), and the shape and atoms relaxed, in the same magnetic order, the pressure changes by +2.36 and −2.16 GPa, which is a bulk modulus of 113 GPa. Each 1% of volume changes a by 0.26% and c by 0.49%.", "The integral of the spin density's size, which is 0.50 μB per atom, changes by −6.06% when squeezed and by +6.08% when stretched, so d ln m/d ln V is 3.03. The net moment changes by −0.093 and +0.091 μB per formula unit."]}, "run_times": {"this_property": ["r²SCAN relaxation in a fixed cell, 5 runs (9 atoms, 686 k-points, spin-polarised): from 25 s (2 steps) to 37 s (3 steps) on 16 vCPUs (AMD EPYC), summing to 2.5 min."]}}